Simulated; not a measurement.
{"film": "amorphous InGaZnO₄ (cooled at 3 K/ps)", "defect": "one H in an oxygen vacancy", "method": "Plane-wave PAW DFT in VASP 6.6.1, with the potentials In_d, Ga_d_GW, Zn, O and H, at 450 eV, in a periodic amorphous cell of about 72 metal atoms, made self-consistent at the one k-point (¼, ¼, ¼). Each run begins with a rough one in PBEsol, which in a charged cell gives a BRMIX warning, as it starts from neutral atoms. Every run is a single point at a structure that r²SCAN relaxed in our DFT code, in a cell that a learned potential had quenched. A defect's structure is a minimum from a search about one site. It needn't be the lowest there, nor its charge the stable one. The cell has one defect for about 100 O, and a uniform background cancels any charge. Its O are matched to the perfect film's by the least movement, which also names any vacant site, and a distance from the defect is from the nearest of that site and its H. r²SCAN and LAK are meta-GGAs, and HSE06 is a screened hybrid. A quadrupole coupling, as NMR sees it, is C_Q = eQV_zz/h, where V_zz is the largest principal value in size of the electric field gradient at the nucleus, with the atoms at rest and no spin. η is that tensor's asymmetry, from 0 to 1, and near 1 the sign of C_Q means little. Q is 2.85783 for ²H, −25.58 for ¹⁷O, 772 for ¹¹⁵In, 107 for ⁷¹Ga and 122 for ⁶⁷Zn, in mb (Pyykkö, Mol. Phys. 116, 1328, 2018), the last good to 8%. The cores are frozen, so their polarisation is left out. The atoms described are any H, any hydroxyl's O, the nearest metal to any H on metal and, where electrons are trapped, the nearby metal or pair of metals whose spheres gain most s electrons in r²SCAN. Beside an H, those must also match the metals that hold the electrons in our DFT code. If that leaves no O or no metal, the most changed one is added, which is that within 4 Å whose 1s level the defect moves most, up or down. In, Ga and Zn count as bonded to O within 2.65, 2.35 and 2.5 Å, and to H within 2.45, 2.2 and 2.25, and H to O within 1.3.", "film's_making": "The film is modelled by 8 cubic, periodic and stoichiometric cells of 168 atoms, with no surface and no hydrogen of their own. A learned potential cooled each from a melt, at 3 K/ps from 1,900 to 700 K, at no pressure. r²SCAN relaxed the cells to zero pressure, though a cube keeps a shear stress of about 1 GPa, and aged them: it put a vacancy (neutral, and +2) or a proton at each O, or a hydride beside each metal atom, relaxed, undid that and relaxed again, and kept any form that was over 0.04 eV lower with no O–O or metal–metal bond. A wider search can still find lower ones. A sputtered or ALD film isn't made so, and its structure may differ.", "known_errors": "Against PySCF's r²SCAN with all electrons in 11 small molecules, the gradients at In, Ga and Zn were on average 10 to 12% too small with the usual potentials, and 2 to 4% with semicore ones, which free the next s and p shells. With either they were about 4% too small at O, and 3% too large at H. In four cells of amorphous InGaZnO₄, semicore potentials raised In's by 10%, Ga's by 9% and Zn's by 4%. No value here is corrected for that. In five defects' cells with the usual potentials, a cutoff of 600 eV or four k-points moved an element's in r²SCAN by under 1% on average. No larger cell was tried, and no second code has repeated a film.", "lab_check": "Against seven measured couplings of Zn, Ga and O in crystalline oxides and hydroxides, r²SCAN's median miss was 20%, which misses our bar of 15%, LAK's 20% and HSE06's 18%. r²SCAN's were 20 to 26% too small at three Ga, 43% at the one Zn, and up to 17% too large at three O. With semicore potentials, which we tried afterwards, its median miss was 18%. We found none at In or H, or in a film.", "series": "Quadrupole couplings: single H atoms in oxygen vacancies in amorphous InGaZnO₄ (cooled at 3 K/ps)", "cell": {"name": "cell 4, site 151, from a later search", "atoms_with_no_defect": "In24 Ga24 Zn24 O96", "side_Å": 12.76, "film's_density_g/cm³": 5.88}, "charge": "−1", "hydrogen_is": "H on metal", "metals_about_the_vacant_site_in_the_perfect_film": "Ga2Zn", "atoms_within_4_Å_of_the_defect_or_described_below,_by_their_numbers_in_this_cell,_xyz_in_Å": "the vacant site: -0.27 2.19 -0.27; H 167: 0.00 0.00 0.00; Ga 45: 0.70 2.36 -1.52; Ga 41: -0.61 3.67 0.23; Zn 60: -0.03 0.87 1.37; In 22: -0.85 -1.88 0.49; O 159: -1.63 -1.10 -1.52; Zn 58: 2.29 -0.56 0.88; O 129: -0.46 -0.77 2.48; O 111: 0.50 3.79 1.73; O 103: 0.86 0.79 -2.48; O 142: 1.33 -2.27 0.84; O 118: 1.97 1.28 1.51; O 139: -2.42 2.14 -2.10; O 80: -2.47 3.86 0.64; O 76: -1.26 1.83 2.58; Ga 27: -2.69 0.47 -1.36; O 90: 0.28 3.64 -2.90; O 117: -2.97 0.71 0.48; O 154: 2.68 2.71 -1.30; O 163: -0.24 5.47 -0.22; In 6: -0.32 -0.91 -3.28; Zn 64: -3.07 2.27 1.72; O 77: 3.38 -0.51 -0.69; Zn 63: 3.07 2.70 0.71; Zn 57: -1.29 2.59 -3.72; Ga 26: -0.10 3.15 3.29; O 110: 1.14 -2.37 -2.65; In 8: -3.34 3.97 -1.45; Ga 28: 0.02 5.47 -2.07; O 91: -2.82 -2.17 1.24; Zn 59: 2.80 -2.06 -1.63; Zn 48: 1.39 5.44 1.06; In 2: 0.99 -2.29 2.99; O 158: -0.79 -3.76 -0.64; O 141: -1.85 5.12 -2.42", "about_this_form": ["Its H is bonded as at charge +1, and metals nearby trap the two further electrons. Except in Ga-rich films with no In, such forms nearly always lie over their site's form at +1 in HSE06, even with the Fermi level at the conduction edge."], "nuclei": [{"nucleus": "²H of atom 167", "is": "an H on metal", "neighbours_(and_how_many_O_each_metal_has)": "Zn at 1.62 Å (3 O), In at 2.11 Å (6 O); nearest O at 2.48 and 2.64 Å", "C_Q_MHz": {"r²SCAN": 0.045, "LAK": 0.047, "HSE06": 0.046}, "η": {"r²SCAN": 0.42, "LAK": 0.43, "HSE06": 0.41}}, {"nucleus": "¹⁷O of atom 129", "is": "the most changed O within 4 Å", "neighbours_(and_how_many_O_each_metal_has)": "Zn at 2.03 Å (3 O), In at 2.15 Å (6 O), In at 2.16 Å (6 O), In at 2.31 Å (6 O)", "from_the_defect_Å": 2.64, "in_the_perfect_film": "Zn at 1.97 Å (4 O), In at 2.23 Å (6 O), In at 2.26 Å (6 O), In at 2.27 Å (6 O)", "moved_from_there_Å": 0.31, "in_the_perfect_film_in_r²SCAN": {"C_Q_MHz": -2.29, "η": 0.97}, "C_Q_MHz": {"r²SCAN": 1.93, "LAK": 1.82, "HSE06": 2.09}, "η": {"r²SCAN": 0.91, "LAK": 0.86, "HSE06": 0.95}}, {"nucleus": "⁶⁷Zn of atom 60", "is": "the nearest metal to an H on metal", "neighbours": "O at 1.97, 2.03 and 2.05 Å; H at 1.62 Å; nearest metal Zn at 2.77 Å", "from_the_defect_Å": 1.62, "in_the_perfect_film": "O at 1.97, 1.97, 2.02 and 2.02 Å; nearest metal Ga at 2.92 Å", "moved_from_there_Å": 0.23, "in_the_perfect_film_in_r²SCAN": {"C_Q_MHz": 24.7, "η": 0.6}, "C_Q_MHz": {"r²SCAN": -22.2, "LAK": -22.7, "HSE06": -23.1}, "η": {"r²SCAN": 0.69, "LAK": 0.7, "HSE06": 0.67}}, {"nucleus": "⁷¹Ga of atom 45", "is": "a metal with a share of the trapped electrons", "neighbours": "O at 1.85, 1.93 and 2.03 Å; nearest metal Ga at 2.54 Å", "from_the_defect_Å": 1.59, "in_the_perfect_film": "O at 1.80, 1.84, 1.87 and 1.93 Å; nearest metal Zn at 3.01 Å", "moved_from_there_Å": 0.32, "s_electrons_gained_in_r²SCAN": 0.09, "in_the_perfect_film_in_r²SCAN": {"C_Q_MHz": -15.0, "η": 0.85}, "C_Q_MHz": {"r²SCAN": -28.0, "LAK": -29.4, "HSE06": -29.2}, "η": {"r²SCAN": 0.55, "LAK": 0.54, "HSE06": 0.54}}, {"nucleus": "⁷¹Ga of atom 41", "is": "a metal with a share of the trapped electrons", "neighbours": "O at 1.87, 1.90 and 1.91 Å; nearest metal Ga at 2.54 Å", "from_the_defect_Å": 1.59, "in_the_perfect_film": "O at 1.84, 1.85, 1.85 and 1.87 Å; nearest metal Zn at 2.81 Å", "moved_from_there_Å": 0.36, "s_electrons_gained_in_r²SCAN": 0.07, "in_the_perfect_film_in_r²SCAN": {"C_Q_MHz": 16.6, "η": 0.55}, "C_Q_MHz": {"r²SCAN": -13.1, "LAK": -14.9, "HSE06": -13.7}, "η": {"r²SCAN": 0.88, "LAK": 0.79, "HSE06": 0.89}}], "other_atoms_within_4_Å": {"columns": "the atom (and its neighbours), its distance from the defect in Å, C_Q in MHz in the perfect film in r²SCAN, the same here in r²SCAN, LAK and HSE06, and η here in r²SCAN", "rows": ["In 22 (6 O and 1 H, was 6 O) 2.11 95 117 117 122 0.75", "O 159 (In3Ga, was In2Ga) 2.48 5.52 3.96 3.76 4.15 0.60", "Zn 58 (4 O) 2.52 35.7 35.5 36.3 35.6 0.06", "O 111 (Ga2Zn) 2.67 5.19 5.19 4.98 5.31 0.52", "O 103 (InGaZn) 2.74 -4.20 -4.67 -4.45 -4.87 0.80", "O 142 (In3Zn) 2.76 -1.57 -1.55 -1.47 -1.65 0.75", "O 118 (GaZn3) 2.79 -2.18 2.24 2.14 2.32 0.88", "O 139 (InGaZn) 2.83 -4.36 -4.81 -4.63 -4.97 0.84", "O 80 (In2GaZn) 2.91 2.57 2.37 2.28 2.48 0.94", "O 76 (InGaZn2) 3.03 -2.62 2.29 2.24 2.32 0.59", "Ga 27 (4 O) 3.06 -15.9 -14.5 -14.6 -15.2 0.92", "O 90 (Ga2Zn2) 3.06 2.93 2.95 2.87 3.00 0.45", "O 117 (Ga2Zn) 3.09 5.08 5.01 4.69 5.16 0.58", "O 154 (Ga2Zn2) 3.17 3.12 3.14 3.10 3.18 0.51", "O 163 (InGa2Zn) 3.28 3.52 3.53 3.35 3.67 0.36", "In 6 (6 O) 3.42 110 -107 -106 -112 0.72", "Zn 64 (4 O) 3.44 -22.9 -18.3 -18.7 -19.1 0.70", "O 77 (InZn3) 3.49 -1.04 -0.99 -0.96 -1.01 0.94", "Zn 63 (4 O) 3.51 -21.5 -21.3 -21.6 -22.3 0.47", "Zn 57 (4 O) 3.62 9.4 13.7 14.1 13.9 0.42", "Ga 26 (4 O) 3.69 -19.0 -20.4 -20.4 -21.5 0.67", "O 110 (In2Zn2) 3.73 -1.45 -1.53 -1.45 -1.66 0.05", "In 8 (6 O) 3.75 246 224 223 235 0.34", "Ga 28 (5 O) 3.75 -18.2 10.8 10.8 11.1 0.96", "O 91 (In2Ga) 3.76 5.08 5.30 4.99 5.53 0.18", "Zn 59 (4 O) 3.84 -22.9 -22.2 -22.5 -23.2 0.12", "Zn 48 (4 O) 3.88 34.7 35.2 36.1 36.0 0.50", "In 2 (6 O) 3.89 -226 -191 -190 -201 0.57", "O 158 (In3Zn) 3.89 -2.22 2.40 2.24 2.56 0.89", "O 141 (In2Ga) 3.96 5.68 5.71 5.33 5.97 0.31"]}, "run_times": ["r²SCAN ground state, with core levels and field gradients, in VASP, 2 runs (168 atoms): 733 to 926 s each on 16 vCPUs (AMD EPYC, Intel Xeon).", "LAK ground state, with core levels and field gradients, in VASP (168 atoms): 2,421 s on 16 vCPUs (Intel Xeon).", "HSE06 ground state, with core levels and field gradients, in VASP (168 atoms): 3,080 s on 16 vCPUs (Intel Xeon)."]}